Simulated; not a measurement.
{"material": "A free film of tetragonal (P4₂/nmc) HfO2 with (100) faces, 5 layers of cations thick, at its crystal's own lattice, bare", "series": ["A free film of tetragonal (P4₂/nmc) HfO2 with (100) faces, at its crystal's own lattice, bare. What changes is the thickness.", "A free film of HfO2 with faces that come from the fluorite cube's {110}, 5 layers of cations thick, at its crystal's own lattice, bare. What changes is the phase and its face.", "A free film of a compound in the phase tetragonal (P4₂/nmc) with (100) faces, 5 layers of cations thick, at its crystal's own lattice, bare. What changes is the compound."], "method": "Plane-wave PAW DFT in VASP 6.6.1, with static nuclei and a 600 eV cutoff, on a neutral periodic film of Hf10O20 with 14 Å of vacuum and a dipole correction. It was cut from the crystal's r²SCAN+rVV10 structure (indexed on a cell of 3.565, 3.565 and 5.157 Å at 90.0°, 90.0° and 90.0°), with a face of 5.157 × 7.131 Å at 90.0°. Energies are on a 2×1 k-mesh that is shifted off Γ. Levels are on a 2×2 one with Γ, which can miss a band's edge, and so are HSE06's energies, as differences from r²SCAN+rVV10's. One-shot HSE06 is HSE06's energy and levels on r²SCAN+rVV10's orbitals, without self-consistency. There is no vibrational energy, substrate or electrode. The learned potential PET-MAD, with an electrostatic term of ours, relaxed 205 arrangements of a face on 1 cut between the layers of cations, with the inside held, and then 10 whole films. It also relaxed 10 starts made from the forms that like films take at another thickness or strain, in a smaller cell or in a like compound. With steps from PET-MAD, r²SCAN+rVV10 relaxed 3 structures, and this is the lowest that keeps the phase. The others ended +0.00 and -0.63 eV from it. No larger cell was searched, and no other phase unless this film or a like one fell into it. Every atom was free, with no symmetry. The other functionals' values are single points on that structure and on its crystal's. By our own marks, a film keeps its phase if at most a twentieth of its middle layers' bonds break, as few are new, and as vectors they lie within 0.3 Å of the crystal's on average, and keep 40% of the differences between their lengths. A bond that moves by over 1.2 Å counts as broken.", "known_errors": ["r²SCAN+rVV10's bare surface energies, as means over Wulff shapes, against 17 measured on oxides, nearly all by calorimetry on powders: 28% off on average (our mark is 25%), and 7 are too large in size; the changes between them are 79% off (mark 50%), and 37 of 49 go the right way. This missed our marks. The measurements disagree too: monoclinic ZrO2 has 3.45 J/m² by its heat of solution (Radha et al., 2009), and 1.93 by that of adsorbing water (Drazin and Castro, 2015).", "r²SCAN+rVV10's shifts of the outer atoms, against 18 from diffraction on TiO2, Al2O3, MgO and ZnO: 64% off on average (our mark is 40%), and 12 are too large in size; 16 of 18 have the right sign. This missed our marks.", "The crystals' ionisation energies in HSE06, one-shot or self-consistent, against 9 from photoemission on oxides and GaN: 7% off on average (our mark is 10%), and 3 are too large in size; the changes between them are 71% off (mark 50%), and 24 of 27 go the right way. This missed our marks.", "A search with twice the effort, from another seed, found a lower form, by over 0.02 J/m², in 0 of 40 bare films that keep their phase. The largest gain was 0.00 J/m², or 0% of their mean surface energy.", "The records give the forms so found, but a film with no such start may have missed as much.", "In PBEsol, Quantum ESPRESSO's energies for each area differ from VASP's by 1.1% on average, in 82 of our bare films.", "On average over the 348 of our bare HfO2 films that had both, one-shot HSE06 differs from self-consistent HSE06 by 0.3% in the energy for each area, +0.05 eV (+0.6%) in the ionisation energy and +0.13 eV (+2.5%) in the gap.", "Another code, our DFT code, with its own PAW files, puts the polar, antipolar and tetragonal crystals' r²SCAN+rVV10 energies over the monoclinic's within 2.1 meV per cation of VASP's, and within 3.5%."], "doubts": ["Some of these results are doubtful; see the notes after them."], "thickness_at_the_crystal's_density_nm": 0.89, "r²SCAN+rVV10_phase": "Of the 48 bonds that its middle has as cut, it has broken 2, and it has made 0 new. As vectors they lie 0.26 Å from the crystal's, and have 86% of the differences between their lengths. The coordination there is 6.2. So it keeps its phase. It is only metastable, as another film that was found lies 0.63 eV a cell (63 meV per cation) lower in r²SCAN+rVV10, at the same lattice. Of the 48 bonds that that one's middle has as cut, it has broken 2, and it has made 0 new. As vectors they lie 0.40 Å from the crystal's, and have 61% of the differences between their lengths. The coordination there is 7.4. So it has left its phase, as it was cut. Of the compound's crystals that we calculated, each turned and strained to fit, the nearest to its middle is cubic P-43m (the rhombohedral R3m phase before any strain), with the atoms a root-mean-square 0.24 Å off, and the next is tetragonal (P4₂/nmc), at 0.30 Å. That is no close fit.", "energies": {"about": "The film's energy over that of its crystal, for the area of its two faces, so it's their mean.", "surface_energy_J_per_m2": {"r²SCAN+rVV10": 1.981, "r²SCAN": 1.73, "PBEsol": 1.607, "LDA": 1.839, "one-shot HSE06": 1.607, "HSE06": 1.603, "spread_as_percent_of_the_main_value": 19}, "the_compound's_usual_phase": "monoclinic (P2₁/c)", "the_film's_energy_over_that_phase's_crystal_meV_per_cation": {"r²SCAN+rVV10": 1036.9, "r²SCAN": 941.8, "PBEsol": 872.5, "LDA": 958.6, "one-shot HSE06": 893.3, "HSE06": 890.5}, "its_own_crystal's_part_of_that_meV_per_cation": {"r²SCAN+rVV10": 127.8, "r²SCAN": 147.5, "PBEsol": 134.8, "LDA": 114.6, "one-shot HSE06": 155.5, "HSE06": 154.7}}, "r²SCAN+rVV10_stress": {"about": "The film's stress beyond its crystal's, as the mean of its two faces. It's positive where a face would shrink, and x is along the cell's first axis.", "surface_stress_N_per_m": {"xx": -0.15, "yy": 7.5, "xy": -0.02}}, "levels_eV": {"the_top's_vacuum_over_the_bottom's": {"r²SCAN+rVV10": 0.0, "r²SCAN": 0.0, "PBEsol": 0.0, "LDA": 0.0, "HSE06": 0.0}, "about_the_edges": "Against the vacuum beside each face. The film's own edges are its last filled and first empty levels, wherever in the film they lie. The crystal's edges are those of the bulk, placed by the mean potential at the middle layers' cations, so they leave out surface states and confinement.", "the_film's_own_edges": {"r²SCAN+rVV10": {"top": {"ionisation_energy": 5.39, "electron_affinity": 1.69}, "bottom": {"ionisation_energy": 5.39, "electron_affinity": 1.69}, "gap": 3.7}, "one-shot HSE06": {"top": {"ionisation_energy": 6.15, "electron_affinity": 1.36}, "bottom": {"ionisation_energy": 6.15, "electron_affinity": 1.36}, "gap": 4.79}, "HSE06": {"top": {"ionisation_energy": 6.07, "electron_affinity": 1.43}, "bottom": {"ionisation_energy": 6.07, "electron_affinity": 1.43}, "gap": 4.63}}, "the_crystal's_edges": {"r²SCAN+rVV10": {"top": {"ionisation_energy": 6.19, "electron_affinity": 1.02}, "bottom": {"ionisation_energy": 6.19, "electron_affinity": 1.02}, "gap": 5.17}, "one-shot HSE06": {"top": {"ionisation_energy": 6.9, "electron_affinity": 0.55}, "bottom": {"ionisation_energy": 6.9, "electron_affinity": 0.55}, "gap": 6.34}, "HSE06": {"top": {"ionisation_energy": 6.84, "electron_affinity": 0.6}, "bottom": {"ionisation_energy": 6.84, "electron_affinity": 0.59}, "gap": 6.24}}}, "r²SCAN+rVV10_structure": {"about": "Coordinations are Hoppe's effective ones, with their weighted bond lengths. An anion's charge is Bader's, with its hydrogens'. A face's anions are those down to 1.2 Å under its outer layer of cations.", "space_group_within_0.05_A": "Pma2", "its_cut_leaves_two_like_faces": true, "the_crystal": {"coordination": 6.8, "bond_A": 2.143, "bader_charge_e": 2.67, "anions": ["8 O on 4 cations at 2.21 Å, -1.34 e"]}, "layers_of_cations_from_the_top": {"coordination": [5.7, 7.1, 6.2, 7.1, 5.7], "bond_A": [2.112, 2.164, 2.121, 2.164, 2.112], "bader_charge_e": [2.61, 2.67, 2.65, 2.67, 2.61]}, "spacings_between_them_A": [1.352, 1.989, 1.99, 1.352], "their_changes_from_the_crystal's_percent": [-24.2, 11.6, 11.6, -24.2], "each_face's_anions_and_any_foreign_ones_inside": {"top": ["4 O on 3 cations at 2.16 Å, -1.33 e"], "bottom": ["4 O on 3 cations at 2.16 Å, -1.33 e"]}, "cell_A": [[5.157, 0.0, 0.0], [0.0, 7.131, 0.0], [0.0, 0.0, 21.4]], "fractional_positions": {"O": "0.2600 0.7497 0.6723; 0.7319 0.7498 0.6697; 0.2619 0.2496 0.6669; 0.7380 0.2500 0.6655; 0.7314 0.9986 0.5837; 0.7314 0.5011 0.5836; 0.2250 0.5113 0.5834; 0.2250 0.9880 0.5834; 0.3515 0.2497 0.5116; 0.8465 0.7500 0.5020; 0.8465 0.2499 0.4980; 0.3515 0.7497 0.4884; 0.2250 0.4880 0.4166; 0.2250 0.0113 0.4166; 0.7314 0.0011 0.4164; 0.7314 0.4986 0.4163; 0.7380 0.7500 0.3345; 0.2619 0.7496 0.3331; 0.7319 0.2498 0.3303; 0.2601 0.2497 0.3277", "Hf": "0.4841 0.0017 0.6561; 0.4843 0.4977 0.6561; 0.9862 0.7497 0.5976; 0.0009 0.2498 0.5884; 0.5288 0.9996 0.5000; 0.5288 0.4996 0.5000; 0.0009 0.7498 0.4116; 0.9862 0.2497 0.4024; 0.4843 0.9977 0.3439; 0.4841 0.5017 0.3439"}}, "notes_on_the_results": {"doubts": ["Any faces with which it leaves its phase are passed over, so its faces needn't be those that it has at other thicknesses.", "No barrier towards the lower film was calculated, so this one may only rest on a shoulder on the way there."]}, "run_times": ["a crystal's r²SCAN+rVV10 relaxation in VASP, with steps from PET-MAD, 6 runs (12 atoms): 264 to 519 s each on 8 vCPUs (AMD EPYC).", "a search of the faces with the learned potential PET-MAD, 2 runs (30 atoms): 106 to 567 s each on 16 vCPUs (AMD EPYC, Intel Xeon).", "a film's r²SCAN+rVV10 relaxation in VASP, with steps from PET-MAD, 3 runs (30 atoms): 330 to 410 s each on 16 vCPUs (AMD EPYC, Intel Xeon).", "relaxations with the learned potential PET-MAD, 3 runs (30 atoms): 44 to 67 s each on 8 vCPUs (AMD EPYC, Intel Xeon).", "a film's single points in VASP, in r²SCAN+rVV10, r²SCAN, PBEsol and the LDA, with Bader's charges by critic2 (30 atoms): 336 s on 16 vCPUs (AMD EPYC).", "a film's one-shot HSE06 single point in VASP, after one in r²SCAN+rVV10 (30 atoms): 252 s on 16 vCPUs (AMD EPYC).", "a film's HSE06 single point in VASP, after one in r²SCAN+rVV10 (30 atoms): 2,001 s on 16 vCPUs (AMD EPYC).", "a crystal's single points in VASP, in r²SCAN+rVV10, r²SCAN, PBEsol and the LDA, with Bader's charges by critic2, 2 runs (12 atoms): 150 to 288 s each on 8 vCPUs (AMD EPYC).", "a crystal's one-shot HSE06 single point in VASP, after one in r²SCAN+rVV10, 3 runs (12 atoms): 135 to 212 s each on 8 vCPUs (AMD EPYC).", "a crystal's HSE06 single point in VASP, after one in r²SCAN+rVV10, 3 runs (12 atoms): 583 to 969 s each on 32 vCPUs (AMD EPYC).", "a crystal's r²SCAN+rVV10 relaxation in VASP, with steps from PET-MAD, 3 runs (12 to 24 atoms): 415 to 482 s each on 16 vCPUs (AMD EPYC).", "a crystal's single points in VASP, in r²SCAN+rVV10, r²SCAN, PBEsol and the LDA, with Bader's charges by critic2 (12 atoms): 176 s on 16 vCPUs (AMD EPYC)."]}